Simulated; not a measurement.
{"formula": "Tl2TmNpSe4", "space_group": "P2/m", "property": "refractive index and optical absorption", "method": {"name": "r²SCAN+rVV10 by independent particles, moved to HSE06's gap, without excitons, local fields, phonons or spin–orbit coupling", "program": "Our DFT code (and our DFT code for the ground state's spin–orbit coupling)", "known_error": "We have no test on magnets or with 4f electrons held in the core, and in our tests on 54 other crystals with direct gaps over 1.2 eV, it missed the refractive index measured below the gap by 3% on average."}, "notes": ["Spin–orbit coupling, which is left out, splits a partly filled f shell, and may change the gap and this spectrum markedly.", "The onsets share the error of HSE06's gap. We have no test on such magnets, and in our tests on four magnetic dioxides of actinides HSE06 missed the measured gap by 0.3 eV on average.", "The remaining notes are on the crystal's structure and ground state.", "Tm is calculated as trivalent, with its 4f electrons held in the core, so their moment and levels are left out. Its PAW file is pslibrary's, regenerated with an added f projector that was set by agreement with VASP.", "Tm's empty 4f level may really lie below the conduction band, and narrow the gap.", "A partly filled 5f shell has several states in r²SCAN, and a calculation can end in one that is up to 0.1 eV per atom above the lowest, with another gap and another ranking of the magnetic orders.", "The ground state's moments on neptunium are the spins alone, without the orbital moments that spin–orbit coupling brings. The real moments on neptunium, and their order, may be quite different, or they may vanish.", "r²SCAN puts the filled 5f levels of neptunium too high and the empty ones too low, so the real gap may be much wider than r²SCAN's.", "With spin–orbit coupling a gap in r²SCAN+rVV10 is usually too narrow, so it needn't be nearer the real one than the gap without.", "r²SCAN+rVV10 can choose the wrong magnetic order, or give one to a crystal that really has none."], "caution": "Some of these results are doubtful; see the notes after them.", "values": {"refractive_index_at_long_wavelengths": 2.76, "electronic_permittivity": 7.61, "refractive_index_at_589_nm": 2.89, "refractive_index_at_589_nm_by_polarisation": {"along b": 2.63, "perpendicular to the ab plane": 2.94, "along a": 3.11}, "birefringence_at_long_wavelengths": 0.115, "birefringence_at_589_nm": 0.472, "abbe_number": null, "onset_of_direct_absorption_at_1_per_μm_eV": 1.78, "onset_above_band_gap_eV": 0.01, "onset_of_direct_absorption_at_10_per_μm_eV": 2.52, "direct_absorption_at_589_nm_per_μm": 2.8, "efficiency_of_an_ideal_solar_cell_0.5_μm_thick_by_direct_absorption_percent": 26.1}, "structure": {"cell": {"a": 7.238, "b": 4.165, "c": 8.027, "beta": 107.38}, "sites": [["Tl", "1a", 0, 0, 0], ["Tl", "1e", 0.5, 0.5, 0], ["Tm", "1f", 0, 0.5, 0.5], ["Np", "1g", 0.5, 0, 0.5], ["Se", "2m", 0.2254, 0, 0.7041], ["Se", "2n", 0.2539, 0.5, 0.2918]], "relaxed_in": "r²SCAN+rVV10", "starting_structure": "a calculated one from the Alexandria database"}, "ground_state": {"method": "r²SCAN+rVV10", "program": "Our DFT code, and our DFT code for spin–orbit coupling", "energy_above_hull_meV_per_atom": 7, "magnetic_order_without_4f_moments": "antiferromagnetic"}, "notes_on_the_results": {"notes": ["Every transition is moved up by 0.75 eV, which makes the least direct gap 1.78 eV, as in HSE06. That is also its band gap, to within 0.02 eV.", "The transition across r²SCAN+rVV10's least direct gap is weak: its Kane energy 2|p|²/m is 0.92 eV, as a mean over polarisations. The first transition at that point whose mean Kane energy is 1 eV or more lies 2.32 eV higher.", "Some polarisation reaches 1 per μm at 1.78 eV, and at 2.49 eV all of them do, a spread of 0.71 eV. The first polarisation lies along b and the last nearly perpendicular to the ab plane, 90° apart.", "Up to 9 eV, the mean ε₂, smoothed by 0.1 eV, has peaks of 1.9 at 1.9 eV, 3.0 at 2.6 eV and 16 at 4.9 eV.", "Light of 589 nm lies above the direct gap, so the index there is the real part of a complex one, which we haven't tested and which can change fast with the wavelength. The mean index rises by 0.1896 from 656 to 486 nm, for an Abbe number of 10.0, which doesn't count, since the crystal absorbs at or near those wavelengths.", "The mean indices, the absorption, its onsets and the efficiency are from n and k averaged over the three principal polarisations, whose permittivities are the eigenvalues of the complex tensor. The electronic permittivity is the mean of those eigenvalues in the static limit, and so needn't be the mean index squared. At 589 nm the three polarisations have indices of 2.63, 2.94 and 3.11, and coefficients 4πk/λ of 8.4, 0.04 and 0.05 per μm. The onsets that are given for single polarisations are for linear ones, which needn't be these. Where the polarisations differ much, a real film or powder can be far from their mean, depending on its grains' size and orientation.", "Sunlight (AM1.5G) offers 20.6 mA/cm² above the band gap of 1.77 eV, of which a film 500 nm thick on a mirror, with no reflection at its front, absorbs 19.4. With only the radiative loss of a perfect absorber with that gap, a film's efficiency would be 26.1%.", "In a magnet one shift for all transitions is crude, and those within an ion's own shell, which colour many such crystals, are missing. With Tl and Np, spin–orbit coupling could lower the edge by anything from almost nothing to about 1.2 eV, and no value from this spectrum is corrected for that. If p, d or f levels of Tl and Np form a band edge, spin–orbit coupling mixes them, which can brighten a weak or forbidden transition, though not one that parity forbids, and can shrink the spread between polarisations. The 4f electrons of Tm are held in the core, so every transition from or to them is missing, and the real crystal can absorb light below these onsets. r²SCAN+rVV10 misplaces the f levels of Np, so the transitions from or to them are unreliable.", "The remaining notes are on the crystal's structure and ground state.", "The earlier builds can't add it with PAW files that hold 4f electrons in the core. The runs started from the ground state's moments, but not from its filling of the f orbitals, and may have ended in another. The two runs' gaps are 0.83 eV with the coupling and 1.06 eV without it. The gap with the coupling is given as it stands, so its difference from the ground state's own gap includes the change of PAW data. The run with the coupling was started afresh, and also from the state without it. They ended up to 2.3 meV per atom apart, and the lowest is given, though there may be lower states. The spins' common axis was held where it started, and another may be lower in energy."]}, "run_times": {"this_property": ["Our DFT code, HSE06 single point with band energies, 2 runs (16 atoms, 18 k-points, bands at 7 k-points, spin-polarised): 19 to 24 min each on 16 vCPUs (Intel Xeon).", "Our DFT code, PBEsol+U single point, 2 runs (16 atoms, 6 k-points, spin-polarised): 7 to 91 s each on 4 vCPUs (AMD EPYC).", "Our DFT code, PBEsol+U search for the lowest filling of the orbitals (16 atoms, 6 k-points, spin-polarised, light settings): 78 s on 4 vCPUs (AMD EPYC).", "Our DFT code, r²SCAN+rVV10 single point with independent-particle optics, 2 runs (16 atoms, 84 k-points, spin-polarised): 97 s (1 k-point for the optics, 60 empty bands) and 29 min (116 empty bands, k·p interpolation between the k-points) on 16 vCPUs (Intel Xeon).", "Together these used 20 vCPU-hours."]}}